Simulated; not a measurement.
{"formula": "K2CuNbSe4", "space_group": "Fddd", "property": "infrared spectrum", "method": {"name": "r²SCAN+rVV10, from the harmonic vibrations at Γ and the Born charges, with the response to a field in r²SCAN", "program": "dft", "known_error": "In our tests of r²SCAN on 200 measured infrared and Raman lines of 41 crystals, half of the frequencies were within 1.6% and nine in ten within 7%, soft ones worst, but no intensity was compared with a measurement."}, "notes": ["By symmetry, the optical modes are 4Ag + 6B1g + 7B2g + 7B3g, seen in Raman spectra alone; 5B1u + 6B2u + 6B3u, seen in infrared spectra alone; and 4Au, seen in neither.", "Only a few kinds of bond are examined in naming a mode's motion, so it may also stretch others.", "The lines are at their harmonic, transverse frequencies. Stability away from Γ wasn't calculated. Intensities are areas, averaged over directions and for a mole of the formula as it's written. A relative one has the largest as 100, and is null where symmetry forbids the line. Brackets give the direction of the field that is absorbed. Only the main shares of the kinetic energy are given.", "The remaining notes are on the crystal's structure and ground state.", "r²SCAN+rVV10 puts Cu's and Ag's filled d levels too high, so such a compound's gap is typically 0.6 to 1.1 eV too narrow, and can close."], "values": {"infrared_active_lines": 17, "strongest_line_cm-1": 324, "its_intensity_km_per_mol": 334, "total_intensity_km_per_mol": 816, "highest_polar_longitudinal_frequency_cm-1": 342, "lines": [{"frequency_cm-1": 23, "symmetry": "B2g", "relative_intensity": null, "raman_active": true, "kinetic_energy": "Se 62%, Nb 17%, Cu 15%"}, {"frequency_cm-1": 24, "symmetry": "B3g", "relative_intensity": null, "raman_active": true, "kinetic_energy": "Se 63%, Nb 17%"}, {"frequency_cm-1": 30, "symmetry": "B3u (∥ a)", "relative_intensity": 0, "raman_active": false, "kinetic_energy": "Se 97%"}, {"frequency_cm-1": 39, "symmetry": "B3g", "relative_intensity": null, "raman_active": true, "kinetic_energy": "Se 87%"}, {"frequency_cm-1": 53, "symmetry": "B1g", "relative_intensity": null, "raman_active": true, "kinetic_energy": "Se 57%, Cu 33%"}, {"frequency_cm-1": 68, "symmetry": "B2u (∥ b)", "relative_intensity": 4, "raman_active": false, "kinetic_energy": "Se 48%, K 32%, Cu 20%"}, {"frequency_cm-1": 74, "symmetry": "B1u (∥ c)", "relative_intensity": 6, "raman_active": false, "kinetic_energy": "Se 47%, Cu 31%, K 21%"}, {"frequency_cm-1": 77, "symmetry": "B2g", "relative_intensity": null, "raman_active": true, "kinetic_energy": "Se 56%, Cu 20%, K 19%"}, {"frequency_cm-1": 82, "symmetry": "B1g", "relative_intensity": null, "raman_active": true, "kinetic_energy": "Se 75%"}, {"frequency_cm-1": 83, "symmetry": "B3u (∥ a)", "relative_intensity": 5, "raman_active": false, "kinetic_energy": "K 93%"}, {"frequency_cm-1": 84, "symmetry": "B2g", "relative_intensity": null, "raman_active": true, "kinetic_energy": "K 73%, Se 23%"}, {"frequency_cm-1": 85, "symmetry": "B3g", "relative_intensity": null, "raman_active": true, "kinetic_energy": "K 86%"}, {"frequency_cm-1": 87, "symmetry": "B1u (∥ c)", "relative_intensity": 21, "raman_active": false, "kinetic_energy": "K 64%, Se 28%"}, {"frequency_cm-1": 88, "symmetry": "B1g", "relative_intensity": null, "raman_active": true, "kinetic_energy": "K 93%"}, {"frequency_cm-1": 89, "symmetry": "Ag", "relative_intensity": null, "raman_active": true, "kinetic_energy": "K 69%, Se 31%"}, {"frequency_cm-1": 95, "symmetry": "B2u (∥ b)", "relative_intensity": 16, "raman_active": false, "kinetic_energy": "K 55%, Se 44%"}, {"frequency_cm-1": 99, "symmetry": "B3u (∥ a)", "relative_intensity": 16, "raman_active": false, "kinetic_energy": "K 89%"}, {"frequency_cm-1": 100, "symmetry": "Au", "relative_intensity": null, "raman_active": false, "kinetic_energy": "Se 80%, K 20%"}, {"frequency_cm-1": 102, "symmetry": "B2u (∥ b)", "relative_intensity": 8, "raman_active": false, "kinetic_energy": "K 87%"}, {"frequency_cm-1": 106, "symmetry": "B2u (∥ b)", "relative_intensity": 8, "raman_active": false, "kinetic_energy": "Se 62%, Nb 24%"}, {"frequency_cm-1": 106, "symmetry": "B1u (∥ c)", "relative_intensity": 0, "raman_active": false, "kinetic_energy": "Se 79%, Nb 20%"}, {"frequency_cm-1": 108, "symmetry": "B3g", "relative_intensity": null, "raman_active": true, "kinetic_energy": "K 95%"}, {"frequency_cm-1": 108, "symmetry": "B1g", "relative_intensity": null, "raman_active": true, "kinetic_energy": "Se 71%, Nb 27%"}, {"frequency_cm-1": 109, "symmetry": "B2g", "relative_intensity": null, "raman_active": true, "kinetic_energy": "K 88%"}, {"frequency_cm-1": 109, "symmetry": "Au", "relative_intensity": null, "raman_active": false, "kinetic_energy": "K 79%, Se 21%"}, {"frequency_cm-1": 111, "symmetry": "Ag", "relative_intensity": null, "raman_active": true, "kinetic_energy": "Se 69%, K 31%"}, {"frequency_cm-1": 121, "symmetry": "B2g", "relative_intensity": null, "raman_active": true, "kinetic_energy": "Se 66%, Nb 20%"}, {"frequency_cm-1": 147, "symmetry": "B3u (∥ a)", "relative_intensity": 2, "raman_active": false, "kinetic_energy": "Se 63%, Cu 25%"}, {"frequency_cm-1": 154, "symmetry": "B3g", "relative_intensity": null, "raman_active": true, "kinetic_energy": "Se 59%, Cu 27%"}, {"frequency_cm-1": 157, "symmetry": "Ag", "relative_intensity": null, "raman_active": true, "kinetic_energy": "Se 100%"}, {"frequency_cm-1": 158, "symmetry": "Au", "relative_intensity": null, "raman_active": false, "kinetic_energy": "Se 100%"}, {"frequency_cm-1": 162, "symmetry": "B1u (∥ c)", "relative_intensity": 2, "raman_active": false, "kinetic_energy": "Cu 53%, Se 45%", "motion": "stretches Cu–Se"}, {"frequency_cm-1": 163, "symmetry": "B1g", "relative_intensity": null, "raman_active": true, "kinetic_energy": "Cu 52%, Se 45%", "motion": "stretches Cu–Se"}, {"frequency_cm-1": 167, "symmetry": "B2g", "relative_intensity": null, "raman_active": true, "kinetic_energy": "Cu 55%, Se 43%", "motion": "stretches Cu–Se"}, {"frequency_cm-1": 167, "symmetry": "B2u (∥ b)", "relative_intensity": 2, "raman_active": false, "kinetic_energy": "Cu 53%, Se 43%", "motion": "stretches Cu–Se"}, {"frequency_cm-1": 178, "symmetry": "B3g", "relative_intensity": null, "raman_active": true, "kinetic_energy": "Cu 54%, Se 42%", "motion": "stretches Cu–Se"}, {"frequency_cm-1": 178, "symmetry": "B3u (∥ a)", "relative_intensity": 5, "raman_active": false, "kinetic_energy": "Cu 56%, Se 40%", "motion": "stretches Cu–Se"}, {"frequency_cm-1": 251, "symmetry": "Au", "relative_intensity": null, "raman_active": false, "kinetic_energy": "Se 100%", "motion": "stretches Nb–Se"}, {"frequency_cm-1": 256, "symmetry": "Ag", "relative_intensity": null, "raman_active": true, "kinetic_energy": "Se 100%", "motion": "stretches Nb–Se"}, {"frequency_cm-1": 321, "symmetry": "B2u (∥ b)", "relative_intensity": 32, "raman_active": false, "kinetic_energy": "Nb 58%, Se 41%", "motion": "stretches Nb–Se"}, {"frequency_cm-1": 323, "symmetry": "B1u (∥ c)", "relative_intensity": 18, "raman_active": false, "kinetic_energy": "Nb 55%, Se 43%", "motion": "stretches Nb–Se"}, {"frequency_cm-1": 324, "symmetry": "B3u (∥ a)", "relative_intensity": 100, "raman_active": false, "kinetic_energy": "Nb 63%, Se 33%", "motion": "stretches Nb–Se"}, {"frequency_cm-1": 327, "symmetry": "B2g", "relative_intensity": null, "raman_active": true, "kinetic_energy": "Nb 55%, Se 43%", "motion": "stretches Nb–Se"}, {"frequency_cm-1": 327, "symmetry": "B3g", "relative_intensity": null, "raman_active": true, "kinetic_energy": "Nb 61%, Se 36%", "motion": "stretches Nb–Se"}, {"frequency_cm-1": 329, "symmetry": "B1g", "relative_intensity": null, "raman_active": true, "kinetic_energy": "Nb 53%, Se 45%", "motion": "stretches Nb–Se"}]}, "structure": {"origin_choice": 2, "cell": {"a": 5.709, "b": 13.387, "c": 23.793}, "sites": [["K", "16g", 0.125, 0.125, 0.4451], ["Cu", "8a", 0.125, 0.125, 0.125], ["Nb", "8b", 0.125, 0.125, 0.625], ["Se", "32h", 0.1213, 0.2707, 0.9327]], "relaxed_in": "r²SCAN+rVV10", "starting_structure": "a calculated one from the Materials Project"}, "ground_state": {"method": "r²SCAN+rVV10", "program": "dft", "energy_above_hull_meV_per_atom": 0, "magnetic_order": "none"}, "notes_on_the_results": {"notes": ["The Born charges, as means over directions and each element's atoms, are 1.27 for K, 0.22 for Cu, 2.17 for Nb and −1.23 for Se. A line's dipole needn't follow from the mean Born charges, since their principal values run from −0.12 to 0.40 for Cu, from 1.02 to 3.87 for Nb and from −2.55 to −0.38 for Se."]}, "run_times": {"this_property": ["r²SCAN+rVV10 finite-difference Γ-point phonons with their ground state (16 atoms, 40 k-points): 3.7 min on 16 vCPUs (Intel Xeon).", "r²SCAN DFPT permittivity and Born charges with their ground state (16 atoms, 40 k-points, further k-points of its own for the field's response): 21 s on 16 vCPUs (AMD EPYC).", "Together these used 65 vCPU-minutes."]}}